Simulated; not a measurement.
{"material": "amorphous SiO₂/largely crystalline HfO₂ with an oxide layer of 50% In and 50% Nb", "family": "dipole layers between amorphous silica and largely crystalline hafnia", "design": {"dopant": "Nb", "codopant": "In", "share": 50}, "added_cations_1e14_per_cm2": {"In": 3.63, "Nb": 3.63}, "method": "Learned potentials made this structure. NEP89 quenched the two films, and PET-MAD relaxed them, and then, with every mass set to 25 u, melted the middle of the stack at 5000 K, held it at 3200 K for 4.5 ps, cooled it to 1400 K in 9 ps and then to 100 K, and relaxed it. r²SCAN at 500 eV (PAW, Γ point, dipole correction) then relaxed it for up to 12 steps, towards 0.12 eV/Å. Atoms tagged 0 stayed where the potentials put them, and those tagged 2 moved as one body. The undoped stacks' and crystalline oxides' values were calculated beforehand in the DFT code, with the same PAW files. A threshold shift is the vacuum step of a blank, which is the same stack with a layer of HfO₂, less this stack's.", "check_against_measurements": "This method missed its check: for six elements, differences between mean shifts were 0.32 V off, where 0.25 was allowed and predicting no change gives 0.44. That supports a large change's direction, and not its size. The other quantities are unchecked. No measured shift was compared for In. No measured shift was compared for Nb.", "limits": "There is no silicon channel, gate metal or fixed charge, and the layer was put at the interface by hand. The potentials have no explicit long-range electrostatics. PET-MAD's energies favour large dipoles more than r²SCAN's do, so it probably exaggerates differences between layers. The slab's free faces can set its gap. The melt's height is fixed by an assumed volume for each oxide, which the added thickness mostly repeats.", "note": "This is one small glass. Its step scatters from glass to glass by 0.6 to 1.2 V, depending on the layer, so only the mean of many is a prediction. A state's shares are as the DFT code divides it among the atoms, and another division would give other shares.", "zero_of_the_shifts": "The blank only adds HfO₂ to HfO₂, which should shift nothing, yet its vacuum step lies 0.26 ± 0.05 V from that of the stack with no layer, for an unknown cause. So the zero of these shifts is unsure by about that much, and those from the blank were mostly more negative than the measured ones. This layer's mean shift is negative from the blank and positive from the stack with no layer, so the calculation doesn't show which way it moves a threshold.", "threshold_shift_of_all_cells_V": {"mean": -0.036, "standard_error": 0.068, "cells": 126, "mean_from_the_stack_with_no_layer": 0.229}, "r2SCAN": {"vacuum_step_hafnia_less_silica_eV": -1.723, "slab_gap_eV": 3.491, "highest_filled_state_shares": {"Si": 0.0, "O": 0.95, "Hf": 0.03, "Nb": 0.0, "In": 0.01}, "lowest_empty_state_shares": {"Si": 0.01, "O": 0.31, "Hf": 0.02, "Nb": 0.64, "In": 0.03}, "threshold_shift_V": -0.678, "largest_force_left_eV_per_angstrom": 0.105, "dopants": {"In": {"effective_coordination_number": 4.89, "oxygen_bond_angstrom": 2.127, "share_of_its_oxygens_on_Si": 0.1, "share_of_its_oxygens_on_Hf": 0.75}, "Nb": {"effective_coordination_number": 4.56, "oxygen_bond_angstrom": 1.913, "share_of_its_oxygens_on_Si": 0.31, "share_of_its_oxygens_on_Hf": 0.31}}, "Si_O_Si_bridges": 42, "oxygens_on_one_Si": 12, "O_O_bonds": 0}, "structure_from_the_learned_potentials": {"cell_angstrom": [10.5, 10.5, 29.0], "elements": "Si O O O O O Si Si Si O O Si O O O O Si O Si O O Si Si O O O Si O O Si O O Si Si O Si O Si O O Si Si Si O O O O O Si O O O O O O O O O Si O O O Si O Si O Si O O O Si O Hf Hf Hf O O O O O O O O O O O O Hf Hf Hf O O Hf Hf Hf O Hf Hf O Hf Hf O O O O O Hf O O O Hf Hf O Hf O O O Hf O Hf O O O O O O O O Hf O O O O O O Hf Hf Hf O Hf O O O O O O O O Nb O In O O O O O O Nb O O O O In In In O Nb Nb", "tags": "111000101110100101011000000101000111100011001001010100101011011010010101222211222112211111121122212121211122111121112212211112222212212122211122111111111111111111111111", "positions_angstrom": [[9.721, 6.541, 10.601], [8.98, 5.441, 9.652], [4.135, 0.418, 9.298], [1.648, 9.165, 5.391], [3.771, 7.743, 5.014], [7.476, 1.032, 5.654], [3.038, 2.006, 12.1], [8.667, 5.42, 8.068], [7.841, 6.67, 13.012], [0.213, 9.572, 12.035], [4.302, 5.05, 13.477], [5.131, 8.196, 5.8], [9.53, 8.082, 10.087], [7.151, 5.95, 7.948], [3.136, 3.356, 6.957], [10.166, 8.644, 15.979], [9.757, 3.975, 6.045], [4.429, 10.034, 14.987], [4.71, 3.02, 6.929], [3.962, 2.591, 10.915], [2.023, 4.474, 9.041], [0.182, 9.459, 6.007], [2.316, 7.725, 5.71], [6.136, 0.165, 7.677], [9.752, 8.157, 5.67], [8.655, 4.036, 7.234], [6.038, 0.501, 6.117], [3.775, 1.197, 13.277], [9.465, 2.635, 5.24], [2.231, 5.76, 10.06], [4.958, 1.707, 5.991], [1.26, 6.576, 5.291], [10.224, 6.617, 5.855], [0.956, 8.698, 16.875], [2.695, 9.912, 19.861], [4.802, 1.872, 9.757], [5.961, 9.992, 12.69], [5.891, 5.716, 6.959], [1.317, 1.88, 8.258], [0.708, 3.971, 6.762], [5.712, 10.38, 9.206], [2.745, 4.871, 12.984], [0.189, 0.71, 8.417], [9.818, 6.382, 7.427], [4.204, 3.016, 15.143], [0.458, 9.828, 7.583], [9.933, 0.17, 5.292], [6.242, 1.179, 10.118], [9.016, 1.282, 6.008], [9.185, 6.377, 12.115], [6.062, 6.858, 5.785], [10.212, 0.244, 9.869], [9.345, 1.273, 7.628], [4.539, 5.926, 7.85], [3.199, 7.024, 9.613], [2.402, 7.455, 7.32], [6.891, 7.599, 12.056], [9.585, 5.311, 5.117], [9.647, 9.526, 10.799], [2.872, 5.277, 11.446], [4.741, 8.423, 7.371], [3.964, 7.71, 18.161], [0.586, 0.576, 12.533], [5.104, 2.772, 8.473], [6.753, 9.131, 11.571], [5.697, 9.625, 5.294], [1.774, 3.389, 7.827], [0.792, 6.304, 10.476], [5.662, 4.224, 6.359], [7.061, 5.201, 13.169], [3.788, 7.325, 8.127], [6.04, 9.058, 10.066], [4.444, 4.588, 23.547], [7.944, 9.841, 23.565], [6.193, 1.924, 22.45], [7.944, 0.809, 22.172], [2.476, 7.335, 20.334], [2.926, 5.49, 16.685], [6.195, 8.546, 23.934], [4.445, 3.335, 21.962], [7.947, 8.59, 21.98], [2.39, 3.256, 12.956], [4.562, 10.224, 17.893], [6.191, 5.736, 23.979], [6.19, 0.49, 23.986], [9.745, 4.674, 20.145], [6.233, 2.541, 20.181], [9.646, 6.087, 18.61], [1.148, 5.093, 15.85], [2.79, 6.098, 18.714], [8.548, 2.953, 14.871], [4.444, 0.808, 22.165], [7.879, 8.757, 19.714], [0.949, 3.549, 19.861], [4.443, 9.843, 23.562], [0.943, 0.809, 22.166], [0.943, 4.59, 23.552], [8.102, 3.435, 19.865], [4.446, 8.588, 21.978], [2.682, 0.921, 18.5], [7.942, 4.588, 23.55], [0.95, 2.058, 18.464], [2.694, 0.492, 23.983], [9.624, 2.115, 20.227], [0.993, 4.974, 18.331], [1.703, 5.564, 13.978], [2.695, 7.178, 22.459], [9.69, 3.296, 23.925], [9.757, 7.386, 20.279], [9.696, 9.924, 19.854], [4.342, 3.448, 19.926], [0.954, 8.768, 19.881], [9.697, 8.549, 23.935], [6.344, 0.926, 18.114], [4.646, 4.999, 18.687], [6.164, 1.148, 16.108], [7.944, 6.064, 22.167], [9.693, 1.927, 22.454], [9.746, 5.462, 16.508], [9.695, 7.18, 22.46], [2.695, 5.737, 23.98], [0.926, 7.502, 18.105], [6.306, 10.158, 19.763], [6.301, 7.552, 20.337], [2.746, 2.142, 20.291], [2.695, 3.297, 23.918], [0.939, 3.336, 21.968], [9.695, 0.492, 23.987], [2.694, 1.926, 22.448], [7.943, 3.337, 21.965], [2.658, 0.844, 16.553], [9.693, 5.737, 23.98], [0.945, 6.061, 22.166], [7.922, 4.869, 18.449], [0.944, 8.587, 21.978], [9.708, 0.844, 18.352], [0.944, 9.843, 23.561], [6.194, 7.179, 22.458], [6.192, 3.294, 23.919], [2.518, 1.824, 14.951], [2.665, 4.644, 20.176], [6.29, 4.504, 15.819], [4.445, 6.062, 22.161], [2.694, 8.549, 23.932], [5.951, 8.268, 16.256], [1.761, 1.171, 11.569], [1.24, 3.225, 15.588], [8.178, 9.861, 11.349], [9.26, 1.283, 14.61], [6.152, 2.36, 13.414], [8.201, 4.057, 16.549], [7.814, 0.071, 14.521], [0.994, 0.655, 14.118], [2.372, 8.477, 16.126], [4.394, 2.284, 18.234], [9.873, 1.018, 16.333], [8.099, 7.25, 14.451], [5.796, 0.603, 14.267], [9.724, 1.45, 12.695], [7.963, 10.15, 17.86], [8.046, 2.264, 18.117], [8.338, 7.587, 18.1], [4.601, 8.809, 19.877], [8.1, 8.429, 16.127], [4.474, 4.059, 16.847], [0.944, 9.962, 17.985], [4.278, 8.897, 16.569], [5.817, 4.086, 14.004]]}, "structure_after_r2SCAN": {"cell_angstrom": [10.5, 10.5, 29.0], "elements": "Si O O O O O Si Si Si O O Si O O O O Si O Si O O Si Si O O O Si O O Si O O Si Si O Si O Si O O Si Si Si O O O O O Si O O O O O O O O O Si O O O Si O Si O Si O O O Si O Hf Hf Hf O O O O O O O O O O O O Hf Hf Hf O O Hf Hf Hf O Hf Hf O Hf Hf O O O O O Hf O O O Hf Hf O Hf O O O Hf O Hf O O O O O O O O Hf O O O O O O Hf Hf Hf O Hf O O O O O O O O Nb O In O O O O O O Nb O O O O In In In O Nb Nb", "tags": "111000101110100101011000000101000111100011001001010100101011011010010101222211222112211111121122212121211122111121112212211112222212212122211122111111111111111111111111", "positions_angstrom": [[9.821, 6.532, 10.579], [9.015, 5.466, 9.648], [4.314, 0.411, 9.464], [1.648, 9.165, 5.391], [3.771, 7.743, 5.014], [7.476, 1.032, 5.654], [3.314, 1.952, 12.161], [8.667, 5.42, 8.068], [8.022, 6.678, 13.044], [0.482, 9.53, 12.006], [4.546, 4.988, 13.426], [5.131, 8.196, 5.8], [9.711, 8.079, 10.064], [7.151, 5.95, 7.948], [3.136, 3.356, 6.957], [10.534, 8.544, 16.021], [9.757, 3.975, 6.045], [4.853, 9.937, 15.058], [4.71, 3.02, 6.929], [4.253, 2.604, 11.023], [2.067, 4.444, 9.05], [0.182, 9.459, 6.007], [2.316, 7.725, 5.71], [6.136, 0.165, 7.677], [9.752, 8.157, 5.67], [8.655, 4.036, 7.234], [6.038, 0.501, 6.117], [4.044, 1.148, 13.349], [9.465, 2.635, 5.24], [2.31, 5.712, 10.078], [4.958, 1.707, 5.991], [1.26, 6.576, 5.291], [10.224, 6.617, 5.855], [1.331, 8.602, 16.911], [3.082, 9.822, 19.883], [4.989, 1.892, 9.794], [6.193, 10.038, 12.698], [5.891, 5.716, 6.959], [1.317, 1.88, 8.258], [0.708, 3.971, 6.762], [5.883, 10.404, 9.245], [2.975, 4.812, 12.985], [0.189, 0.71, 8.417], [9.818, 6.382, 7.427], [4.486, 2.996, 15.169], [0.458, 9.828, 7.583], [9.933, 0.17, 5.292], [6.474, 1.245, 10.044], [9.016, 1.282, 6.008], [9.323, 6.408, 12.105], [6.062, 6.858, 5.785], [10.303, 0.253, 9.892], [9.345, 1.273, 7.628], [4.539, 5.926, 7.85], [3.225, 7.012, 9.621], [2.402, 7.455, 7.32], [7.016, 7.596, 12.135], [9.585, 5.311, 5.117], [9.855, 9.496, 10.826], [2.996, 5.209, 11.439], [4.741, 8.423, 7.371], [4.32, 7.639, 18.233], [0.881, 0.512, 12.545], [5.104, 2.772, 8.473], [6.962, 9.122, 11.613], [5.697, 9.625, 5.294], [1.774, 3.389, 7.827], [0.874, 6.218, 10.521], [5.662, 4.224, 6.359], [7.294, 5.194, 13.22], [3.788, 7.325, 8.127], [6.292, 9.094, 10.088], [4.841, 4.517, 23.59], [8.341, 9.77, 23.608], [6.591, 1.853, 22.493], [8.341, 0.738, 22.216], [2.845, 7.245, 20.381], [3.291, 5.417, 16.723], [6.593, 8.475, 23.977], [4.842, 3.264, 22.005], [8.345, 8.519, 22.023], [2.629, 3.194, 13.006], [4.956, 10.139, 17.897], [6.589, 5.665, 24.022], [6.588, 0.419, 24.029], [10.126, 4.587, 20.194], [6.618, 2.451, 20.219], [10.017, 5.997, 18.665], [1.492, 5.05, 15.913], [3.173, 6.012, 18.762], [8.906, 2.892, 14.91], [4.841, 0.737, 22.208], [8.261, 8.677, 19.755], [1.329, 3.461, 19.899], [4.84, 9.772, 23.605], [1.341, 0.738, 22.209], [1.341, 4.519, 23.595], [8.493, 3.344, 19.906], [4.843, 8.517, 22.021], [3.077, 0.832, 18.524], [8.34, 4.517, 23.593], [1.336, 1.959, 18.51], [3.091, 0.421, 24.026], [10.017, 2.032, 20.269], [1.362, 4.882, 18.365], [1.987, 5.512, 14.028], [3.093, 7.107, 22.502], [10.088, 3.225, 23.968], [10.152, 7.302, 20.328], [10.075, 9.84, 19.872], [4.724, 3.368, 19.975], [1.336, 8.68, 19.917], [10.094, 8.478, 23.978], [6.72, 0.858, 18.152], [5.024, 4.924, 18.741], [6.498, 1.152, 16.163], [8.342, 5.993, 22.21], [10.09, 1.856, 22.497], [10.089, 5.428, 16.55], [10.092, 7.108, 22.503], [3.093, 5.666, 24.023], [1.298, 7.413, 18.143], [6.688, 10.083, 19.809], [6.701, 7.464, 20.385], [3.143, 2.053, 20.327], [3.092, 3.226, 23.961], [1.336, 3.265, 22.011], [10.092, 0.421, 24.03], [3.091, 1.854, 22.491], [8.34, 3.266, 22.008], [3.021, 0.787, 16.573], [10.091, 5.666, 24.023], [1.343, 5.99, 22.209], [8.3, 4.777, 18.49], [1.341, 8.516, 22.021], [10.093, 0.758, 18.365], [1.341, 9.772, 23.604], [6.592, 7.108, 22.501], [6.59, 3.223, 23.962], [2.803, 1.788, 14.994], [3.041, 4.555, 20.22], [6.608, 4.453, 15.835], [4.842, 5.99, 22.204], [3.091, 8.478, 23.975], [6.32, 8.1, 16.365], [2.06, 1.108, 11.592], [1.54, 3.181, 15.658], [8.418, 9.792, 11.468], [9.585, 1.22, 14.64], [6.451, 2.351, 13.444], [8.528, 4.033, 16.555], [8.109, 0.032, 14.55], [1.294, 0.593, 14.133], [2.743, 8.372, 16.162], [4.769, 2.207, 18.271], [10.22, 0.908, 16.35], [8.359, 7.255, 14.47], [6.131, 0.586, 14.318], [10.023, 1.392, 12.724], [8.318, 10.055, 17.881], [8.437, 2.172, 18.16], [8.722, 7.502, 18.16], [4.994, 8.731, 19.918], [8.467, 8.347, 16.197], [4.841, 3.984, 16.898], [1.327, 9.869, 18.012], [4.66, 8.774, 16.602], [6.059, 4.055, 14.023]]}, "run_times": ["melt and quench of 2 cells with the learned potential PET-MAD, 64 runs (168 atoms): 4,223 to 6,777 s each on 4 vCPUs (AMD EPYC).", "r²SCAN relaxation, 127 runs (168 atoms): 143 to 1,041 s each on 16 vCPUs (AMD EPYC, Intel Xeon).", "HSE06 single point, 4 runs (168 atoms): 606 to 761 s each on 16 vCPUs (AMD EPYC, Intel Xeon)."]}